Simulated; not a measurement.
{"formula": "Zr6MnSb2", "space_group": "P-62m", "property": "altermagnetism and spin splitting", "method": {"name": "r²SCAN", "program": "dft", "known_error": "Its classing of a given order agreed with a second analysis for all 137 antiferromagnets in our tests, so it is as sure as the calculated order and structure."}, "notes": ["The values leave out spin–orbit coupling.", "The remaining notes are on the crystal's structure and ground state.", "r²SCAN can give a metal moments that are too large, or that the real one lacks, and can choose the wrong order."], "structure": {"cell": {"a": 7.754, "c": 3.773}, "sites": [["Zr", "3f", 0.4022, 0, 0], ["Zr", "3g", 0.7575, 0, 0.5], ["Mn", "1a", 0, 0, 0], ["Sb", "2d", "1/3", "2/3", 0.5]], "relaxed_in": "r²SCAN", "starting_structure": "a calculated one from the Open Quantum Materials Database"}, "values": {"is_altermagnet": false, "largest_spin_moment_within_a_sphere_μB": 2.96}, "ground_state": {"method": "r²SCAN", "program": "dft", "energy_above_hull_meV_per_atom": 0, "magnetic_order": "antiferromagnetic"}, "notes_on_the_results": {"notes": ["In the calculated order, spins are parallel out to 7.55 Å, and opposed in 2/3 of the Mn–Mn pairs at 7.75 Å and in 2/3 at 8.62 Å. The real crystal's pattern can be another.", "It isn't an altermagnet, since a translation takes one spin's atoms to the other's, which makes the two spins' bands the same at every k-point. None of the orders that were searched is one."]}}